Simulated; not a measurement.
{"formula": "La2EuRhPt2Pb3", "space_group": "Amm2", "property": "Mössbauer parameters", "of": {"nucleus": "151Eu"}, "method": {"name": "r²SCAN", "program": "dft", "known_error": "In our tests its isomer shifts missed 26 measured ones by 1.3 mm/s on average, of a range of 14."}, "notes": ["The parameters are for atoms at rest. Velocities are for the γ ray of 21.54 keV. The coupling is eQVzz, for the ground level's tabulated quadrupole moment Q of +903 mb (Stone, IAEA, INDC(NDS)-0833, 2021).", "The isomer shift is against EuF₃, from the density at the nucleus by a straight line that is fitted to the measured shifts of 26 sites. It spreads the shifts of Eu(II) about half as widely again as they are measured. For Eu(III) it has held only in oxides and a fluoride. Beside Cl and Br, r²SCAN left that ion partly divalent, and its shift 4 mm/s too low. We haven't compared this nucleus's calculated couplings with measured ones.", "Spin–orbit coupling is left out, which can move the gradients at and beside Eu, Pt and Pb. In our tests it moved some heavy elements' by next to nothing, and Bi's in Bi₂Se₃ by over half.", "The gradients are those of the magnetic state, whose order, uneven filling of the orbitals or slight distortion can give a site a gradient or an asymmetry that the structure's symmetry forbids.", "In a metal, Eu that is really trivalent or of intermediate valence can come out too nearly divalent, with a shift that is several mm/s too low.", "The remaining notes are on the crystal's structure and ground state.", "r²SCAN puts Eu's filled 4f levels too high, which narrows the gap of a compound of divalent Eu or closes it, and its volume can be 5% too small.", "r²SCAN can choose the wrong magnetic order in a metal."], "caution": "The crystal's structure or ground state is in some doubt; see the notes after the results.", "values": {"sites": {"Eu": {"isomer_shift_mm_per_s": -7.7, "quadrupole_coupling_mm_per_s": 3.83, "Vzz_1e21_V_per_m2": 3.04, "asymmetry": 0.08, "Vzz_axis": "along c (towards a neighbouring Rh)"}}}, "structure": {"cell": {"a": 4.061, "b": 13.72, "c": 7.898}, "sites": [["La", "4d", 0, 0.2064, 0], ["Eu", "2a", 0, 0, 0.3828], ["Rh", "2a", 0, 0, 0.8011], ["Pt", "4e", 0.5, 0.1715, 0.2899], ["Pb", "2b", 0.5, 0, 0.0517], ["Pb", "4e", 0.5, 0.1227, 0.6651]], "relaxed_in": "r²SCAN", "starting_structure": "a calculated one from the Open Quantum Materials Database"}, "ground_state": {"method": "r²SCAN", "program": "dft", "energy_above_hull_meV_per_atom": 0, "magnetic_order": "antiferromagnetic", "kind_of_order_is_decided_in_this_method": false}, "notes_on_the_results": {"notes": ["No hyperfine field is given, since in our tests at Eu and Gd its contact part was 3 to 8 times the whole measured field.", "The remaining notes are on the crystal's structure and ground state.", "The magnetic order is undecided, since the lowest states are too close to rank with confidence."]}, "run_times": {"this_property": ["r²SCAN single point with electric field gradients, 2 runs (18 atoms, spin-polarised): 3.9 min (200 k-points) and 11 min (432 k-points) on 16 vCPUs (Intel Xeon)."]}}